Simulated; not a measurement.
{"material": "amorphous Si₀.₈P₀.₂O₂.₁ on monolayer MoSe₂", "family": "amorphous insulators on monolayer channels", "design": {"channel": "MoSe2", "host": "Si", "guest": "P", "share": 0.2, "nitrogen": 0}, "what": "one cell of amorphous Si₀.₈P₀.₂O₂.₁", "formula": "O84P8Si32", "method": "Quenched from the melt with the learned potential PET-MAD, which also gave the vibrations, and relaxed with its cell in r²SCAN (our DFT code). The gap with vibrations is from one snapshot, so its difference from the gap at rest is noisy. A gap is at Γ. It passes over one filled level for every 20 anions, and up to as many empty ones that are spread over fewer than ten atoms. The optical permittivity is from r²SCAN in VASP.", "check_against_measurements": {"summary": "This method failed its check, against 20 barriers for holes by photoemission on MoS₂ and WS₂ of one or more layers. A change of insulator was 1.31 eV off (root mean square), where 0.5 was allowed and predicting no change gives 1.28. The values were 1.0 eV off, and the worst, one each of TiO₂ and ZnO, 2.5 eV. Three changes of channel on silica were 0.95 eV off, against 0.57. Six conduction edges by internal photoemission were from 0.4 eV too low to 1.4 eV too high. These figures are from before hydrogen was tethered to the anions in the melt. The channel's gap, which the barrier for electrons subtracts, is unchecked, as are the density, the permittivity and the bonds.", "properties": {}}, "caveats": ["By our own rule, a cell is partly crystallised if its cations' strongest Bragg peak is over half a perfect crystal's. Glassy ones have 0.15 to 0.4 of it, and some lie between.", "The hybrid's gaps of these glasses can miss those of real films by about 2 eV either way. Silica's is 9.9 eV against a measured 8.9 (Afanas'ev and Stesmans, 2000)."], "quench_ps": 13.8, "partly_crystallised": false, "density_g_cm3": 2.162, "optical_permittivity_zz": 2.076, "gap_ev": {"r2scan": 5.526, "hse06": 6.62, "dielectric_dependent_pbe0": 9.804, "dielectric_dependent_pbe0_with_vibrations": 9.444}, "cations": {"P": {"anions_around": 4.0, "median_bond_angstrom": 1.551}, "Si": {"anions_around": 4.062, "median_bond_angstrom": 1.621}}, "largest_force_left_ev_angstrom": 0.057, "structure_from_learned_potential": {"lattice_angstrom": [[12.38, 0.0, 0.0], [0.0, 12.38, 0.0], [0.0, 0.0, 12.38]], "sites_fractional": [["O", 0.3894, 0.6647, 0.3103], ["O", 0.927, 0.6731, 0.07], ["O", 0.5255, 0.4599, 0.9286], ["O", 0.4627, 0.2759, 0.8764], ["Si", 0.5165, 0.6511, 0.3651], ["O", 0.2035, 0.476, 0.1604], ["Si", 0.2285, 0.5366, 0.5508], ["O", 0.8259, 0.2024, 0.8003], ["P", 0.3223, 0.1626, 0.178], ["O", 0.6442, 0.8943, 0.6667], ["O", 0.4929, 0.5938, 0.4791], ["O", 0.7508, 0.8998, 0.8494], ["Si", 0.6713, 0.8155, 0.9107], ["O", 0.166, 0.2347, 0.6225], ["Si", 0.7654, 0.9078, 0.72], ["O", 0.5106, 0.0654, 0.8872], ["Si", 0.7533, 0.2995, 0.7524], ["P", 0.9934, 0.592, 0.5937], ["Si", 0.2481, 0.2828, 0.5333], ["Si", 0.032, 0.9111, 0.178], ["O", 0.4313, 0.1285, 0.7036], ["O", 0.8721, 0.0568, 0.3633], ["Si", 0.9476, 0.1541, 0.4043], ["Si", 0.1447, 0.2583, 0.317], ["O", 0.0051, 0.0117, 0.0993], ["Si", 0.2, 0.8992, 0.3544], ["O", 0.568, 0.2764, 0.045], ["O", 0.5238, 0.9582, 0.3095], ["P", 0.8928, 0.5273, 0.3863], ["O", 0.0512, 0.2097, 0.0084], ["O", 0.3195, 0.9444, 0.3637], ["Si", 0.4235, 0.0229, 0.3619], ["O", 0.7104, 0.3765, 0.962], ["O", 0.9424, 0.0554, 0.9011], ["O", 0.386, 0.1175, 0.2743], ["O", 0.0121, 0.1353, 0.7243], ["Si", 0.8512, 0.928, 0.3486], ["Si", 0.4223, 0.66, 0.5676], ["O", 0.1307, 0.95, 0.2596], ["O", 0.6787, 0.2896, 0.4316], ["O", 0.728, 0.6077, 0.1303], ["O", 0.2349, 0.59, 0.4256], ["Si", 0.4533, 0.1601, 0.5797], ["Si", 0.9017, 0.1003, 0.7848], ["O", 0.8352, 0.8123, 0.6625], ["O", 0.4957, 0.7306, 0.6426], ["O", 0.136, 0.9086, 0.467], ["O", 0.5175, 0.6234, 0.07], ["O", 0.3121, 0.1323, 0.8805], ["O", 0.9329, 0.5763, 0.692], ["O", 0.0356, 0.1876, 0.3141], ["Si", 0.0352, 0.0805, 0.9907], ["O", 0.1457, 0.4074, 0.969], ["O", 0.746, 0.2859, 0.6202], ["O", 0.5783, 0.1954, 0.5679], ["O", 0.0209, 0.8976, 0.625], ["O", 0.5659, 0.7695, 0.3916], ["O", 0.0226, 0.3823, 0.1375], ["O", 0.3313, 0.5299, 0.9968], ["O", 0.8161, 0.5589, 0.9366], ["O", 0.8108, 0.4115, 0.7817], ["Si", 0.0795, 0.4665, 0.2241], ["Si", 0.5834, 0.3382, 0.9181], ["O", 0.7261, 0.9033, 0.3215], ["O", 0.85, 0.6363, 0.3731], ["Si", 0.0522, 0.6728, 0.1065], ["O", 0.2322, 0.4109, 0.5337], ["O", 0.1693, 0.0279, 0.6239], ["P", 0.2959, 0.691, 0.3871], ["O", 0.882, 0.8728, 0.4624], ["O", 0.6335, 0.2911, 0.8004], ["O", 0.7976, 0.4435, 0.4145], ["O", 0.2158, 0.8278, 0.6411], ["O", 0.7817, 0.3061, 0.254], ["O", 0.1344, 0.619, 0.0184], ["O", 0.5796, 0.4031, 0.5754], ["O", 0.9302, 0.3764, 0.9499], ["O", 0.1331, 0.3854, 0.3197], ["Si", 0.4749, 0.9406, 0.9003], ["Si", 0.6075, 0.8555, 0.3], ["Si", 0.4338, 0.1594, 0.8337], ["Si", 0.2766, 0.0417, 0.9657], ["O", 0.9569, 0.4672, 0.3022], ["O", 0.2161, 0.7672, 0.3326], ["O", 0.3848, 0.251, 0.1208], ["P", 0.7848, 0.3235, 0.3694], ["Si", 0.2065, 0.5072, 0.0343], ["O", 0.464, 0.8843, 0.782], ["P", 0.6403, 0.3052, 0.5531], ["O", 0.9877, 0.7086, 0.5432], ["O", 0.3546, 0.9368, 0.9548], ["Si", 0.5553, 0.813, 0.7225], ["O", 0.0634, 0.6026, 0.2159], ["O", 0.2139, 0.2088, 0.2135], ["O", 0.439, 0.0691, 0.4829], ["P", 0.5049, 0.3114, 0.1444], ["Si", 0.8169, 0.4307, 0.9121], ["O", 0.9688, 0.5158, 0.4941], ["Si", 0.086, 0.1326, 0.62], ["O", 0.3315, 0.5815, 0.6179], ["O", 0.539, 0.281, 0.2524], ["O", 0.9271, 0.8851, 0.2516], ["O", 0.0123, 0.1225, 0.5133], ["O", 0.0774, 0.802, 0.123], ["O", 0.5807, 0.5894, 0.2736], ["O", 0.8756, 0.2599, 0.433], ["Si", 0.8074, 0.6443, 0.0323], ["O", 0.619, 0.7425, 0.8136], ["O", 0.6035, 0.7828, 0.1897], ["O", 0.3728, 0.2585, 0.5536], ["Si", 0.9263, 0.8207, 0.5713], ["O", 0.5694, 0.8781, 0.967], ["O", 0.1494, 0.0243, 0.9535], ["Si", 0.0377, 0.3433, 0.0143], ["P", 0.1433, 0.9079, 0.5953], ["O", 0.1194, 0.5756, 0.6083], ["O", 0.7448, 0.7527, 0.9936], ["O", 0.8345, 0.0177, 0.7062], ["Si", 0.6093, 0.6519, 0.1598], ["O", 0.2984, 0.0734, 0.0964], ["O", 0.3479, 0.7438, 0.4879], ["O", 0.4667, 0.4306, 0.1308], ["O", 0.2173, 0.2251, 0.4204], ["Si", 0.4582, 0.5129, 0.0251]]}, "structure_after_r2scan": {"lattice_angstrom": [[12.202, 0.115, -0.187], [0.115, 12.412, -0.255], [-0.187, -0.255, 12.64]], "sites_fractional": [["O", 0.3747, 0.6683, 0.3142], ["O", 0.9235, 0.6644, 0.0983], ["O", 0.5162, 0.4551, 0.9302], ["O", 0.4626, 0.2642, 0.8657], ["Si", 0.5081, 0.6572, 0.3607], ["O", 0.2026, 0.4627, 0.1673], ["Si", 0.231, 0.538, 0.5497], ["O", 0.8022, 0.2006, 0.7924], ["P", 0.3199, 0.1679, 0.176], ["O", 0.6482, 0.8876, 0.6811], ["O", 0.4967, 0.5978, 0.47], ["O", 0.7823, 0.8704, 0.8447], ["Si", 0.6916, 0.8045, 0.9068], ["O", 0.1496, 0.2543, 0.6187], ["Si", 0.7771, 0.8981, 0.7204], ["O", 0.5216, 0.058, 0.8777], ["Si", 0.7442, 0.3088, 0.7476], ["P", 0.9977, 0.5987, 0.5879], ["Si", 0.2413, 0.2857, 0.5358], ["Si", 0.0307, 0.9104, 0.176], ["O", 0.4419, 0.115, 0.6951], ["O", 0.8656, 0.0592, 0.3637], ["Si", 0.9432, 0.1558, 0.4057], ["Si", 0.141, 0.2553, 0.3208], ["O", 0.0123, 0.0007, 0.0885], ["Si", 0.1994, 0.9088, 0.358], ["O", 0.558, 0.2724, 0.0352], ["O", 0.5272, 0.9647, 0.3041], ["P", 0.8893, 0.5315, 0.3867], ["O", 0.0632, 0.2, 0.0245], ["O", 0.3231, 0.9439, 0.3488], ["Si", 0.4233, 0.027, 0.354], ["O", 0.7067, 0.3618, 0.9586], ["O", 0.9452, 0.0687, 0.8979], ["O", 0.3862, 0.1201, 0.2685], ["O", 0.9972, 0.1549, 0.7224], ["Si", 0.853, 0.9299, 0.3426], ["Si", 0.4288, 0.6577, 0.5639], ["O", 0.1224, 0.9537, 0.2657], ["O", 0.6734, 0.2971, 0.4304], ["O", 0.7197, 0.6041, 0.1327], ["O", 0.2269, 0.5954, 0.4308], ["Si", 0.4532, 0.1584, 0.5776], ["Si", 0.8951, 0.1087, 0.7852], ["O", 0.8421, 0.8175, 0.6389], ["O", 0.5069, 0.7238, 0.6407], ["O", 0.152, 0.9415, 0.472], ["O", 0.5078, 0.6232, 0.0694], ["O", 0.3174, 0.1177, 0.8698], ["O", 0.9277, 0.5903, 0.6772], ["O", 0.0312, 0.1847, 0.3183], ["Si", 0.0415, 0.0748, 0.9895], ["O", 0.1415, 0.3949, 0.977], ["O", 0.7393, 0.3044, 0.6172], ["O", 0.5761, 0.2022, 0.562], ["O", 0.0293, 0.9071, 0.6163], ["O", 0.5564, 0.7766, 0.3851], ["O", 0.0151, 0.3844, 0.1389], ["O", 0.3234, 0.5188, 0.0059], ["O", 0.8259, 0.5384, 0.9598], ["O", 0.815, 0.4099, 0.7909], ["Si", 0.0778, 0.4636, 0.2297], ["Si", 0.5762, 0.3351, 0.9107], ["O", 0.7267, 0.8972, 0.3266], ["O", 0.8427, 0.6404, 0.3812], ["Si", 0.0529, 0.6664, 0.1248], ["O", 0.2352, 0.4132, 0.5251], ["O", 0.1651, 0.0494, 0.638], ["P", 0.2865, 0.6954, 0.396], ["O", 0.9047, 0.8734, 0.4457], ["O", 0.6209, 0.3162, 0.7857], ["O", 0.7957, 0.4485, 0.4153], ["O", 0.2321, 0.8543, 0.6403], ["O", 0.7796, 0.3056, 0.2589], ["O", 0.1264, 0.6062, 0.0338], ["O", 0.5615, 0.4087, 0.5647], ["O", 0.9268, 0.346, 0.9531], ["O", 0.1262, 0.3824, 0.3234], ["Si", 0.4889, 0.9357, 0.9], ["Si", 0.6051, 0.8566, 0.2986], ["Si", 0.4382, 0.1457, 0.8234], ["Si", 0.2844, 0.0385, 0.9605], ["O", 0.9492, 0.4745, 0.298], ["O", 0.2024, 0.7746, 0.3508], ["O", 0.3779, 0.2598, 0.1263], ["P", 0.7807, 0.3274, 0.3721], ["Si", 0.2011, 0.4949, 0.0453], ["O", 0.4663, 0.8696, 0.7882], ["P", 0.6312, 0.3139, 0.5479], ["O", 0.004, 0.7126, 0.5382], ["O", 0.3724, 0.9384, 0.9613], ["Si", 0.5622, 0.8032, 0.728], ["O", 0.0744, 0.6009, 0.2318], ["O", 0.2095, 0.2087, 0.2167], ["O", 0.4365, 0.0735, 0.4747], ["P", 0.5066, 0.3091, 0.1385], ["Si", 0.8174, 0.4142, 0.9203], ["O", 0.9747, 0.52, 0.4879], ["Si", 0.075, 0.1491, 0.6237], ["O", 0.34, 0.5809, 0.6124], ["O", 0.5498, 0.2744, 0.2398], ["O", 0.9182, 0.8943, 0.2373], ["O", 0.006, 0.1257, 0.515], ["O", 0.0799, 0.7952, 0.1338], ["O", 0.5703, 0.5946, 0.2688], ["O", 0.8727, 0.2645, 0.4364], ["Si", 0.8081, 0.6334, 0.046], ["O", 0.6294, 0.7314, 0.8138], ["O", 0.5987, 0.7838, 0.1881], ["O", 0.3639, 0.254, 0.5693], ["Si", 0.9387, 0.8265, 0.5577], ["O", 0.5947, 0.8809, 0.9594], ["O", 0.1553, 0.0183, 0.946], ["Si", 0.0374, 0.331, 0.023], ["P", 0.1525, 0.9301, 0.5969], ["O", 0.1232, 0.5737, 0.6129], ["O", 0.7544, 0.7398, 0.9951], ["O", 0.8359, 0.0126, 0.715], ["Si", 0.6009, 0.6527, 0.1599], ["O", 0.2973, 0.0828, 0.0882], ["O", 0.348, 0.7448, 0.4944], ["O", 0.4747, 0.4309, 0.1316], ["O", 0.2153, 0.2231, 0.4232], ["Si", 0.4537, 0.5084, 0.0289]]}, "run_times": ["r²SCAN and HSE06 on the channel in our DFT code, 2 runs (3 to 12 atoms): 10 to 58 s each on 16 vCPUs (AMD EPYC).", "melt, quench and vibrations of the glass with PET-MAD, 6 runs (124 atoms): 1,257 to 6,115 s each on 4 vCPUs (AMD EPYC, Intel Xeon).", "r²SCAN relaxation of the glass in our DFT code, 6 runs (124 atoms): 129 to 330 s each on 16 vCPUs (AMD EPYC, Intel Xeon).", "levels of the glass in our DFT code, once with HSE06 and twice with dielectric-dependent PBE0, 6 runs (124 atoms): 301 to 378 s each on 16 vCPUs (AMD EPYC).", "melt and quench of the film with PET-MAD, 16 runs (136 atoms): 2,021 to 2,510 s each on 4 vCPUs (AMD EPYC).", "relaxation of the sheet on the film with PET-MAD and D3, 16 runs (172 atoms): 573 to 1,009 s each on 4 vCPUs (AMD EPYC).", "r²SCAN+rVV10 relaxation of the stack in our DFT code, 16 runs (172 atoms): 79 to 192 s each on 16 vCPUs (AMD EPYC, Intel Xeon)."]}